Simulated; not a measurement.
{"formula": "La6Ir3Pt", "space_group": "P2_1/m", "property": "orbital make-up of the electronic states", "method": {"name": "r²SCAN, with Löwdin's projections of the states", "program": "our DFT code", "known_error": "In our tests on 61 crystals, our DFT code and VASP agreed within 0.05 eV on a centre and 1 point on a share nine times in ten, but another choice of orbitals often changes a share by 10 to 60% of itself, and typically moves a centre by 0.1 eV, or by 0.3 for an early metal's d and 0.7 for a metal's p."}, "notes": ["Our DFT code projects the states on free atoms' orbitals, made orthogonal by Löwdin's method, and our own script averages over energy, so counts and shares are approximate.", "A shell's centre is the mean energy of the middle 80% of its filled states, over all its element's atoms, and its marks are the means around their 10% and 90% points. Its count includes its share of the bonds, so a formally empty shell has one too.", "Energies are from the Fermi level, and states are counted down to −12 eV, or −17 for La 5d. A shell may have gaps between its marks, so its centre is a mean and needn't be a level. Weight in a distant band can pull a mark far out, and the centre too.", "Densities of states are of both spins, and are converged to about 5%, except beside narrow peaks and in dips. Those at the Fermi level are averaged over about 0.1 eV, so beside a steep edge they take in its tail.", "The rest of the states lies in shells that aren't named, such as most elements' outer s, or in no orbital, as between the atoms. Most metals' empty p shells aren't projected on, so their neighbours' counts and shares take in part of that weight.", "The d shell of La is wide enough to take in part of the neighbours' states, so its weight in the filled states and at the Fermi level can be too high.", "The f shell of La is empty in the free atom, so its count is mixed in from other states, and its weight in the filled states and at the Fermi level depends much on the projection.", "These states are calculated without spin–orbit coupling, which would split Ir 5d and Pt 5d."], "values": {"filled_shells": {"La 5d": {"electrons_per_atom": 2.1, "centre_eV": -2.39, "lower_mark_eV": -3.8, "upper_mark_eV": -0.3}, "La 4f": {"electrons_per_atom": 0.2, "centre_eV": -2.34, "lower_mark_eV": -3.3, "upper_mark_eV": -0.4}, "Ir 5d": {"electrons_per_atom": 8.0, "centre_eV": -2.67, "lower_mark_eV": -3.4, "upper_mark_eV": -2.2}, "Pt 5d": {"electrons_per_atom": 9.0, "centre_eV": -3.22, "lower_mark_eV": -3.7, "upper_mark_eV": -2.6}}, "states_at_the_fermi_level_per_eV_per_atom": 0.63, "mean_states_per_eV_per_atom_in_ranges_from_the_fermi_level": {"−1.5 to 0 eV": 0.46, "−0.3 to 0 eV": 0.64, "0 to 0.3 eV": 0.64, "0 to 1.5 eV": 1.11}, "shares_at_the_fermi_level_percent": {"La 5d": 63, "La 4f": 6, "Ir 5d": 6, "Pt 5d": 2, "the rest": 24}, "states_at_the_fermi_level_per_eV_per_atom_of_its_element": {"La 5d": 0.65, "La 4f": 0.063, "Ir 5d": 0.12, "Pt 5d": 0.11}}, "structure": {"cell": {"a": 12.138, "b": 4.226, "c": 12.102, "beta": 109.9}, "sites": [["La", "2e", 0.0514, 0.25, 0.4011], ["La", "2e", 0.1028, 0.25, 0.9435], ["La", "2e", 0.3907, 0.25, 0.5503], ["La", "2e", 0.5691, 0.25, 0.9022], ["La", "2e", 0.7273, 0.25, 0.2389], ["La", "2e", 0.7686, 0.25, 0.7308], ["Ir", "2e", 0.0579, 0.25, 0.1695], ["Ir", "2e", 0.3399, 0.25, 0.9218], ["Ir", "2e", 0.7957, 0.25, 0.4946], ["Pt", "2e", 0.4395, 0.25, 0.3117]], "relaxed_in": "r²SCAN", "starting_structure": "a calculated one from the Alexandria database"}, "ground_state": {"method": "r²SCAN", "program": "our DFT code", "energy_above_hull_meV_per_atom": 3, "magnetic_order": "none"}, "notes_on_the_results": {"notes": ["Within 1.5 eV of the Fermi level the density of states, per eV and atom and averaged over about 0.1 eV, is highest (1.41) at the upper end of that range. Within 1.5 eV of the Fermi level it is lowest (0.082) at the lower end of that range."]}, "run_times": {"this_property": ["Our DFT code, r²SCAN single point with density of states (20 atoms, 81 k-points, 576-point k-mesh for the density of states): 1.8 min on 16 vCPUs (AMD EPYC)."]}}